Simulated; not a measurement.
{"formula": "K4PbU3O12", "space_group": "Im-3m", "property": "effective masses", "method": {"name": "r²SCAN without spin–orbit coupling or phonons, as the bare bands' conductivity masses, averaged over each edge's carriers at 300 K", "program": "The DFT code and BoltzTraP2 26.3.1"}, "notes": ["The distance to the next band is the least at one k-point, among the states within 0.1 eV of the edge.", "A density-of-states mass gives the effective density of states at 300 K, and can lie under the conductivity mass where a band isn't parabolic.", "Values are capped at 50 mₑ. A heavier mass is only rough, and the interpolation's noise can make it far too light.", "The calculated cell is nearly 4 copies of a smaller one. That folds the bands, so the next band can be the same one, brought from another wavevector.", "In reality an actinide's 5f bands are much changed by spin–orbit coupling and by correlation, which are left out, so the figures for any edge that is made of them are only a rough guide.", "The remaining notes are on the crystal's structure and ground state.", "Where empty 5f levels set the gap, that in r²SCAN can be far narrower than a hybrid functional's, and we haven't tested it against measurement.", "With spin–orbit coupling a gap in r²SCAN is usually too narrow, so it needn't be nearer the real one than the gap without."], "caution": "Some of these results are doubtful; see the notes after them.", "values": {"electron_mass_mₑ": "over 50", "electron_density_of_states_mass_mₑ": 20, "effective_density_of_conduction_states_at_300_K_per_cm3": 2.2e+21, "distance_to_the_next_conduction_band_eV": 0.0, "hole_mass_mₑ": 5.2, "hole_density_of_states_mass_mₑ": 8.1, "effective_density_of_valence_states_at_300_K_per_cm3": 5.7e+20, "distance_to_the_next_valence_band_eV": 0.59}, "structure": {"cell": {"a": 8.721}, "sites": [["K", "8c", 0.25, 0.25, 0.25], ["Pb", "2a", 0, 0, 0], ["U", "6b", 0, 0.5, 0.5], ["O", "12d", 0.25, 0, 0.5], ["O", "12e", 0.279, 0, 0]], "relaxed_in": "r²SCAN", "starting_structure": "a calculated one from the Alexandria database"}, "ground_state": {"method": "r²SCAN", "program": "dft", "energy_above_hull_meV_per_atom": 3, "magnetic_order": "none"}, "notes_on_the_results": {"notes": ["Electrons: 66 mₑ in all directions. Their density-of-states mass, with all bands and valleys, is 19.7 mₑ. At the edge's own wavevector, the next band lies 0.07 eV higher. Among the states within 0.1 eV of the edge, that vertical distance falls to zero."], "on_the_method": {"known_error": "We have no test on bands as narrow as its electrons' and holes', whose masses depend strongly on the functional, and whose real carriers often hop as small polarons."}}, "run_times": {"this_property": ["r²SCAN single point with band energies (20 atoms, 3×3×3 k-mesh, bands at 16 k-points): 19 s on 4 vCPUs (Intel Xeon).", "r²SCAN single point with band energies, 3 runs (20 atoms, 3×3×3 k-mesh): from 16 s (bands at 96 k-points) to 44 s (bands at 320 k-points) on 16 vCPUs (Intel Xeon), summing to 1.7 min.", "BoltzTraP2, band interpolation and Boltzmann transport (20 atoms, 7 bands, 72 irreducible k-points): 3 s on 4 vCPUs (AMD EPYC).", "Together these used 28 vCPU-minutes."]}}